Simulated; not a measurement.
{"material": "amorphous SiO₂/largely crystalline HfO₂ with an oxide layer of 50% Mg and 50% W", "family": "dipole layers between amorphous silica and largely crystalline hafnia", "design": {"dopant": "Mg", "codopant": "W", "share": 50}, "added_cations_1e14_per_cm2": {"Mg": 3.63, "W": 3.63}, "method": "Learned potentials made this structure. NEP89 quenched the two films, and PET-MAD relaxed them, and then, with every mass set to 25 u, melted the middle of the stack at 5000 K, held it at 3200 K for 4.5 ps, cooled it to 1400 K in 9 ps and then to 100 K, and relaxed it. r²SCAN at 500 eV (PAW, Γ point, dipole correction) then relaxed it for up to 12 steps, towards 0.12 eV/Å. Atoms tagged 0 stayed where the potentials put them, and those tagged 2 moved as one body. The undoped stacks' and crystalline oxides' values were calculated beforehand in the DFT code, with the same PAW files. A threshold shift is the vacuum step of a blank, which is the same stack with a layer of HfO₂, less this stack's.", "check_against_measurements": "This method missed its check: for six elements, differences between mean shifts were 0.32 V off, where 0.25 was allowed and predicting no change gives 0.44. That supports a large change's direction, and not its size. The other quantities are unchecked. No measured shift was compared for W.", "limits": "There is no silicon channel, gate metal or fixed charge, and the layer was put at the interface by hand. The potentials have no explicit long-range electrostatics. PET-MAD's energies favour large dipoles more than r²SCAN's do, so it probably exaggerates differences between layers. The slab's free faces can set its gap. The melt's height is fixed by an assumed volume for each oxide, which the added thickness mostly repeats.", "note": "This is one small glass. Its step scatters from glass to glass by 0.6 to 1.2 V, depending on the layer, so only the mean of many is a prediction. A state's shares are as the DFT code divides it among the atoms, and another division would give other shares.", "zero_of_the_shifts": "The blank only adds HfO₂ to HfO₂, which should shift nothing, yet its vacuum step lies 0.26 ± 0.05 V from that of the stack with no layer, for an unknown cause. So the zero of these shifts is unsure by about that much, and those from the blank were mostly more negative than the measured ones. This layer's mean shift is negative from the blank and positive from the stack with no layer, so the calculation doesn't show which way it moves a threshold.", "threshold_shift_of_all_cells_V": {"mean": -0.218, "standard_error": 0.084, "cells": 128, "mean_from_the_stack_with_no_layer": 0.047}, "r2SCAN": {"vacuum_step_hafnia_less_silica_eV": -1.376, "slab_gap_eV": 3.459, "highest_filled_state_shares": {"O": 0.95, "Si": 0.01, "Hf": 0.02, "W": 0.01, "Mg": 0.01}, "lowest_empty_state_shares": {"O": 0.37, "Si": 0.0, "Hf": 0.13, "W": 0.51, "Mg": 0.0}, "threshold_shift_V": -0.453, "largest_force_left_eV_per_angstrom": 0.064, "dopants": {"Mg": {"effective_coordination_number": 3.96, "oxygen_bond_angstrom": 1.996, "share_of_its_oxygens_on_Si": 0.33, "share_of_its_oxygens_on_Hf": 0.47}, "W": {"effective_coordination_number": 4.57, "oxygen_bond_angstrom": 1.836, "share_of_its_oxygens_on_Si": 0.0, "share_of_its_oxygens_on_Hf": 0.61}}, "Si_O_Si_bridges": 46, "oxygens_on_one_Si": 4, "O_O_bonds": 0}, "structure_from_the_learned_potentials": {"cell_angstrom": [10.5, 10.5, 29.0], "elements": "O O Si O O Si O O O O Si Si O Si O O Si Si Si O Si O O O Si Si O O O O Si Si O O O O Si O O O O O Si O Si Si O Si O O O O Si O O O O O O O O Si O Si Si Si O O Si O O O O O Hf O O O O O O Hf Hf Hf Hf O Hf Hf O O O O O O O Hf O Hf O O O O O O Hf O Hf Hf O O Hf O Hf O O O O O Hf Hf Hf O O Hf O O O Hf O O O Hf Hf O O Hf O O O O Hf Hf O O W O O O Mg O O W O O O O O Mg W O O Mg O O W O Mg O", "tags": "100111001101111001110010100101000110100000010100001100010110011111110101211221212111122111112222212112211222112221221111111122221112212212112222111111111111111111111111", "positions_angstrom": [[9.665, 4.834, 12.057], [4.109, 6.675, 7.186], [1.584, 4.051, 7.709], [7.859, 9.363, 9.785], [7.301, 5.248, 10.796], [2.054, 3.245, 10.517], [2.352, 7.379, 5.432], [8.678, 5.124, 7.326], [4.615, 0.155, 9.902], [9.015, 3.824, 9.47], [1.629, 8.667, 6.153], [8.6, 4.269, 10.996], [8.323, 1.264, 9.706], [1.378, 9.314, 9.149], [6.426, 0.732, 11.491], [1.655, 8.47, 7.779], [7.398, 9.168, 8.242], [3.044, 8.257, 11.685], [7.153, 1.936, 10.652], [4.656, 5.057, 10.749], [3.836, 0.393, 6.011], [2.869, 3.189, 7.241], [2.531, 7.995, 15.72], [0.127, 3.354, 7.545], [3.752, 5.245, 12.06], [7.943, 5.652, 5.962], [7.91, 9.407, 5.142], [10.306, 9.675, 9.286], [6.96, 10.434, 7.322], [2.83, 6.65, 11.983], [5.672, 6.67, 7.605], [6.789, 10.482, 5.701], [5.194, 10.15, 5.461], [2.018, 0.285, 9.145], [3.268, 2.358, 9.897], [5.534, 3.272, 6.367], [9.105, 10.378, 10.122], [0.074, 8.82, 5.665], [6.182, 8.06, 8.301], [6.534, 6.389, 6.274], [7.602, 4.289, 5.09], [2.514, 9.981, 5.759], [3.943, 3.288, 6.011], [1.404, 0.822, 13.07], [9.007, 8.393, 5.868], [2.808, 0.109, 13.357], [3.984, 0.674, 7.616], [2.973, 6.073, 6.18], [8.116, 2.613, 6.992], [3.692, 1.853, 5.257], [0.817, 2.319, 11.013], [1.673, 4.28, 9.329], [9.042, 3.619, 7.84], [3.614, 4.779, 5.357], [7.008, 1.477, 5.057], [5.917, 9.739, 13.798], [8.846, 6.849, 5.315], [2.47, 4.191, 11.812], [7.927, 2.926, 11.675], [8.65, 8.45, 7.466], [5.913, 5.393, 8.574], [3.48, 0.945, 9.113], [9.77, 0.178, 11.573], [0.164, 1.4, 12.211], [5.013, 10.403, 11.444], [6.017, 4.652, 9.992], [5.926, 0.914, 16.057], [6.175, 3.002, 9.838], [7.038, 2.917, 5.826], [4.59, 8.786, 11.524], [1.665, 5.462, 6.931], [4.492, 5.18, 13.432], [0.391, 5.907, 23.937], [7.38, 3.316, 14.898], [2.759, 4.037, 19.806], [8.031, 7.648, 21.928], [5.311, 0.653, 22.123], [8.804, 5.7, 15.057], [8.075, 2.396, 23.883], [1.583, 2.393, 19.308], [0.386, 2.407, 23.942], [5.1, 9.271, 18.513], [7.966, 7.412, 19.645], [9.5, 3.819, 14.305], [2.285, 7.918, 19.899], [0.384, 9.41, 23.943], [6.783, 4.147, 23.51], [0.429, 2.211, 17.526], [9.021, 9.396, 20.156], [6.118, 7.949, 19.517], [4.537, 4.948, 19.296], [4.851, 2.926, 17.686], [8.031, 4.145, 21.925], [8.075, 9.393, 23.889], [5.31, 4.152, 22.12], [1.533, 7.658, 23.514], [0.06, 0.655, 22.126], [2.696, 0.713, 19.742], [2.781, 7.664, 21.927], [10.239, 3.976, 18.315], [9.044, 2.37, 20.34], [8.031, 0.644, 21.93], [5.31, 7.656, 22.122], [6.348, 0.243, 19.06], [3.944, 1.614, 16.293], [0.058, 7.657, 22.128], [4.195, 2.403, 22.409], [6.782, 7.648, 23.513], [10.311, 8.868, 16.052], [4.167, 3.056, 15.031], [1.531, 0.657, 23.517], [8.08, 5.892, 23.883], [9.446, 2.402, 22.412], [3.888, 2.374, 20.359], [5.634, 2.401, 23.937], [2.826, 9.409, 23.888], [0.906, 7.65, 18.368], [9.135, 0.81, 18.086], [8.786, 4.198, 19.517], [10.214, 9.398, 18.194], [8.061, 0.658, 19.799], [2.082, 2.571, 16.536], [9.656, 2.673, 15.992], [7.706, 2.015, 16.316], [2.782, 4.156, 21.924], [2.832, 5.908, 23.878], [2.829, 2.411, 23.886], [9.448, 5.902, 22.411], [1.232, 9.709, 19.796], [7.947, 8.226, 14.951], [0.867, 4.507, 14.258], [9.444, 9.404, 22.415], [6.78, 0.648, 23.515], [7.193, 5.464, 19.001], [5.638, 5.901, 23.934], [4.198, 5.904, 22.406], [9.338, 5.968, 20.326], [0.06, 4.152, 22.126], [2.137, 5.891, 20.022], [8.692, 8.062, 17.97], [1.536, 4.155, 23.512], [4.194, 9.405, 22.413], [5.633, 9.401, 23.941], [2.781, 0.662, 21.931], [2.06, 6.906, 17.002], [9.809, 2.207, 13.259], [1.029, 0.232, 17.345], [2.793, 5.298, 16.868], [1.547, 9.754, 15.747], [3.413, 7.759, 18.232], [3.833, 9.398, 20.28], [9.602, 7.328, 15.138], [8.218, 0.28, 15.4], [3.052, 0.241, 14.952], [5.739, 5.21, 16.548], [2.062, 8.52, 10.402], [7.379, 3.161, 18.116], [2.475, 4.052, 15.27], [6.752, 9.672, 15.297], [0.435, 6.42, 16.236], [5.758, 8.876, 16.615], [0.86, 5.661, 12.666], [3.712, 0.355, 18.06], [3.985, 0.695, 12.434], [5.814, 4.4, 18.087], [2.506, 9.045, 12.996], [5.636, 4.264, 14.684], [10.467, 7.324, 13.615]]}, "structure_after_r2SCAN": {"cell_angstrom": [10.5, 10.5, 29.0], "elements": "O O Si O O Si O O O O Si Si O Si O O Si Si Si O Si O O O Si Si O O O O Si Si O O O O Si O O O O O Si O Si Si O Si O O O O Si O O O O O O O O Si O Si Si Si O O Si O O O O O Hf O O O O O O Hf Hf Hf Hf O Hf Hf O O O O O O O Hf O Hf O O O O O O Hf O Hf Hf O O Hf O Hf O O O O O Hf Hf Hf O O Hf O O O Hf O O O Hf Hf O O Hf O O O O Hf Hf O O W O O O Mg O O W O O O O O Mg W O O Mg O O W O Mg O", "tags": "100111001101111001110010100101000110100000010100001100010110011111110101211221212111122111112222212112211222112221221111111122221112212212112222111111111111111111111111", "positions_angstrom": [[9.66, 4.727, 12.056], [4.109, 6.675, 7.186], [1.584, 4.051, 7.709], [7.873, 9.335, 9.783], [7.293, 5.201, 10.793], [2.058, 3.187, 10.493], [2.352, 7.379, 5.432], [8.678, 5.124, 7.326], [4.679, 0.108, 9.884], [9.006, 3.793, 9.465], [1.629, 8.667, 6.153], [8.582, 4.213, 10.994], [8.367, 1.232, 9.707], [1.386, 9.265, 9.161], [6.466, 0.662, 11.465], [1.655, 8.47, 7.779], [7.398, 9.168, 8.242], [3.054, 8.16, 11.628], [7.162, 1.882, 10.627], [4.662, 4.956, 10.74], [3.836, 0.393, 6.011], [2.869, 3.189, 7.241], [2.602, 7.765, 15.585], [0.127, 3.354, 7.545], [3.765, 5.148, 12.051], [7.943, 5.652, 5.962], [7.91, 9.407, 5.142], [10.321, 9.656, 9.233], [6.96, 10.434, 7.322], [2.885, 6.565, 11.969], [5.672, 6.67, 7.605], [6.789, 10.482, 5.701], [5.194, 10.15, 5.461], [2.071, 0.212, 9.228], [3.289, 2.311, 9.899], [5.534, 3.272, 6.367], [9.134, 10.333, 10.1], [0.074, 8.82, 5.665], [6.182, 8.06, 8.301], [6.534, 6.389, 6.274], [7.602, 4.289, 5.09], [2.514, 9.981, 5.759], [3.943, 3.288, 6.011], [1.475, 0.808, 13.012], [9.007, 8.393, 5.868], [2.829, 0.013, 13.299], [3.984, 0.674, 7.616], [2.973, 6.073, 6.18], [8.116, 2.613, 6.992], [3.692, 1.853, 5.257], [0.807, 2.266, 10.963], [1.691, 4.251, 9.329], [9.042, 3.619, 7.84], [3.614, 4.779, 5.357], [7.008, 1.477, 5.057], [5.978, 9.539, 13.636], [8.846, 6.849, 5.315], [2.462, 4.119, 11.8], [7.896, 2.877, 11.668], [8.65, 8.45, 7.466], [5.913, 5.393, 8.574], [3.519, 0.893, 9.132], [9.838, 0.069, 11.539], [0.201, 1.316, 12.161], [5.068, 10.301, 11.425], [6.025, 4.603, 9.966], [5.976, 0.671, 15.941], [6.201, 2.954, 9.792], [7.038, 2.917, 5.826], [4.595, 8.692, 11.445], [1.665, 5.462, 6.931], [4.47, 5.018, 13.436], [0.407, 5.591, 23.832], [7.404, 3.103, 14.869], [2.779, 3.716, 19.708], [8.047, 7.332, 21.823], [5.327, 0.337, 22.018], [8.82, 5.496, 15.057], [8.092, 2.08, 23.778], [1.596, 2.068, 19.247], [0.402, 2.091, 23.837], [5.15, 8.978, 18.384], [8.018, 7.119, 19.538], [9.513, 3.636, 14.298], [2.343, 7.611, 19.785], [0.4, 9.094, 23.838], [6.799, 3.832, 23.405], [0.479, 1.925, 17.444], [9.044, 9.089, 20.045], [6.174, 7.662, 19.381], [4.577, 4.641, 19.248], [4.94, 2.65, 17.601], [8.047, 3.83, 21.82], [8.091, 9.077, 23.784], [5.326, 3.837, 22.015], [1.549, 7.342, 23.409], [0.077, 0.339, 22.021], [2.727, 0.397, 19.632], [2.797, 7.348, 21.822], [10.312, 3.693, 18.255], [9.07, 2.065, 20.238], [8.047, 0.329, 21.825], [5.326, 7.34, 22.017], [6.392, -0.042, 18.929], [4.009, 1.381, 16.23], [0.074, 7.342, 22.022], [4.211, 2.088, 22.304], [6.798, 7.332, 23.408], [10.356, 8.653, 15.982], [4.218, 2.793, 14.934], [1.547, 0.342, 23.412], [8.096, 5.576, 23.778], [9.462, 2.086, 22.307], [3.916, 2.058, 20.248], [5.65, 2.085, 23.832], [2.843, 9.093, 23.783], [0.989, 7.378, 18.247], [9.18, 0.505, 17.994], [8.833, 3.895, 19.422], [10.266, 9.108, 18.117], [8.092, 0.355, 19.695], [2.147, 2.343, 16.504], [9.693, 2.419, 15.929], [7.738, 1.764, 16.237], [2.798, 3.84, 21.819], [2.848, 5.592, 23.773], [2.845, 2.095, 23.781], [9.464, 5.586, 22.306], [1.266, 9.388, 19.733], [7.983, 8.01, 14.832], [0.89, 4.273, 14.215], [9.46, 9.089, 22.31], [6.796, 0.332, 23.41], [7.231, 5.184, 18.935], [5.654, 5.586, 23.829], [4.215, 5.589, 22.301], [9.373, 5.668, 20.228], [0.076, 3.837, 22.021], [2.192, 5.582, 19.894], [8.775, 7.731, 17.857], [1.552, 3.839, 23.407], [4.21, 9.089, 22.308], [5.649, 9.085, 23.836], [2.797, 0.346, 21.826], [2.14, 6.658, 16.859], [9.78, 2.059, 13.193], [1.113, -0.043, 17.304], [2.876, 5.059, 16.691], [1.611, 9.504, 15.676], [3.482, 7.475, 18.111], [3.884, 9.093, 20.168], [9.627, 7.118, 15.086], [8.261, 0.05, 15.281], [3.07, 0.051, 14.894], [5.755, 4.987, 16.504], [2.038, 8.387, 10.369], [7.434, 2.902, 18.033], [2.522, 3.778, 15.158], [6.79, 9.454, 15.153], [0.5, 6.204, 16.123], [5.805, 8.64, 16.469], [0.868, 5.481, 12.659], [3.762, 0.06, 17.949], [4.038, 0.584, 12.414], [5.856, 4.151, 18.026], [2.487, 8.968, 12.912], [5.65, 4.059, 14.633], [10.48, 7.131, 13.558]]}, "run_times": ["melt and quench of 2 cells with the learned potential PET-MAD, 64 runs (168 atoms): 2,163 to 6,279 s each on 4 vCPUs (AMD EPYC, Intel Xeon).", "r²SCAN relaxation, 128 runs (168 atoms): 108 to 1,215 s each on 16 vCPUs (AMD EPYC, Intel Xeon).", "HSE06 single point, 4 runs (168 atoms): 489 to 774 s each on 16 vCPUs (AMD EPYC)."]}